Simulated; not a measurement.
{"property": "capture of carriers at a defect's level", "host": "diamond", "formula": "C", "space_group": "Fd-3m", "defect": "Hf on a site of C", "symbol": "Hf_C", "level": "(0/-1)", "series": ["Capture at the levels of Hf_C in diamond", "Capture at the (0/-1) level of Hf_C in diamond, alone and with a neighbouring defect", "Capture at the (0/-1) level of defects on a site of C in diamond", "Capture at the (0/-1) level of Hf on a group-IV site, in several hosts"], "method": "Every value is calculated by DFT, and not measured, in our plane-wave PAW DFT code. Each is under its method's name: the screened hybrid HSE06; DD-r²SCAN, which is r²SCAN with a share of 1/ε∞ = 0.173 of unscreened exact exchange; the middle-range hybrid HISS; or plain r²SCAN, whose gap is too narrow. The cell has 216 sites, on r²SCAN's lattice, with a shifted 2×2×2 k-mesh and smooth cutoffs centred on 390 eV (HSE06, DD-r²SCAN, HISS and r²SCAN). Each charge's start came from a search of many sites, shapes and spins in r²SCAN and HSE06. HSE06 relaxed those starts. To find two states that a downhill path joins, one charge's structure is then given the other charge and relaxed. Each method relaxed both states at those spins, and followed each along the line through the minima, with closed shells kept unpolarised. Lower electronic states were searched for at both minima's structures, and not at the other points. The points take a looser SCF tolerance than the default, which moved a test's energy by under 0.2 meV. Where the carrier leaves its orbital on the defect, the difference of the two curves is extended as a straight line. Levels have Kumagai and Oba's correction (Phys. Rev. B 89, 195205), and count from that method's own band edges. Cross-sections follow Alkauskas, Yan and Van de Walle (Phys. Rev. B 90, 075202), on each method's anharmonic curves. All take HSE06's electron–phonon coupling with the bands within 26 meV of the edge, uncorrected for the cell's charge, and a point charge's Sommerfeld factor at HSE06's harmonic mean mass. That analysis is by our own code. There is no spin–orbit coupling, dispersion term, vibrational entropy or narrowing of the gap by vibrations.", "lab_check": {"result": "This kind missed most of the marks that were set before it was compared with measurements. Only its levels passed. The figures are HSE06's, mostly for Si, Ge and GaN, and no gate oxide or silicon nitride was checked.", "levels": "Passed in HSE06 and DD-r²SCAN, and missed in the other two. 55 of 57 were found, and missed by 0.13 eV on average (10% of the gap), and by up to 0.67. DD-r²SCAN's missed by 0.13, HISS's by 0.18 and r²SCAN's by 0.28. Differences within a host missed by 0.14 eV, which is 90% of their mean size, though those over 0.2 eV had the right sign in 93% of pairs. The only three in oxides (Ga₂O₃ and ZnO) were all about 0.4 eV too shallow (34 to 71% of their depth). HSE06's gaps of GaN and AlN are 8% too narrow, and the other hybrids' 5 to 16% too wide. Oxides' gaps may be further off.", "relaxation_energies": "Missed. 20 were too large by 0.17 eV on average (53% of the measured mean), as an offset and not a factor, and the other hybrids' were larger still. In GaN about 0.07 eV of that comes from how the measured ones are defined. Changes within a host were good to 28%, and those over 0.1 eV had the right sign in 96% of pairs. Ten phonon energies were 37% too low, largely as they leave out the ions beyond the cell.", "light": "Missed. All 16 energies were too low, by 0.45 eV on average (17%; DD-r²SCAN's missed by 12% and HISS's by 11%) and by up to 1.3 in ZnO, though changes over 0.2 eV within a host all had the right sign. Ten widths in GaN were within 11% on average, but their order was unreliable.", "cross_sections": "Missed badly. 30 of 44 got a value. The 16 that release under three times their relaxation energy were off by a median factor of 10, and by up to 10⁵. The other 14 were off by a median factor of about 6,000, and by up to 10¹⁰ or more, nearly all too low, as were all 7 at attractive centres.", "barriers": "Missed. The cross-sections' own had a value for only 11, which missed by 0.02 eV on average, or as much as their size. Of the 16 classical barriers on the curves, 8 were under 0.1 eV, and the rest were 0.12 to 2.3 eV. So a high barrier or a small cross-section here doesn't show that the real capture is slow."}, "known_error": "A random sample, of 69 levels of 25 defects, was repeated in HSE06 in a cell about twice as large, at one k-point. In gaps over 2 eV the levels moved by 0.3% of the gap on average, the relaxation energies by 1.5% of their mean and the barriers by 5% of theirs. In narrower gaps those were 1.3%, 7% and 27%, the last mostly in a few cases. Cross-sections typically moved under twofold, but at worst by over 10⁵ (in Ge). By the later, fuller set of those repeats, about one in nine distances between the minima, and one in seven Huang–Rhys factors, moved by 10% or more. Searching 26 crossings in all coordinates changed their barriers by about 20% of their mean, and lowered 5 by over 0.1 eV. In a small cell, VASP's HSE06 repeated 172 sums of the two relaxation energies to 0.3% of their mean in the wider gaps, and to 0.5% in the narrower. In one more it ended in another electronic state, and was 55% higher. A barrier that rests on an extended curve is rough. Searching 47 defects again, with three times the random moves, found a state that was over 0.1 eV lower at 5 of their 154 stable charges (3%), all in oxides.", "definitions": "Q is the mass-weighted distance along the straight line from the higher charge's minimum (x = 0) to the lower's (x = 1). A charge's relaxation energy is its energy at the other's structure above its own minimum. Its phonon energy is from the cell's curvature along Q about that minimum, and its Huang–Rhys factor counts the phonons in its relaxation. A barrier on the curves is the least classical energy at which the two states meet, with the carrier at its band's edge. Tunnelling or a crossing off the line can make a real activation energy far lower, and a repulsive centre's field adds to it. Marcus's is (released − λ)²/4λ, for the mean relaxation energy λ, where the two are within twofold. A capture is inverted if it releases more than the final charge's relaxation energy. Light's energies are vertical ones, between the level and that band's edge. They're given where they lie in the gap and both charges keep the carrier on the defect, and don't show that it glows. A width is at half height, for a Gaussian. It takes one vibration along the line for all those in the cell, and so is narrower than they would give wherever soft and stiff ones both take part. A cross-section is for direct capture by many phonons alone, into one final structure, and is the coefficient over √(3kT/m), with the density-of-states mass. It leaves out capture through excited or hydrogen-like states, other vibrations, Auger capture and light, so a real one can be far larger. The carrier is taken to be in its band, though many oxides trap holes by themselves. A host's atom between the sites, with an empty site beside it, has sometimes just swung aside by about 1 Å, with its bonds whole. A small v is a vacancy.", "notes_with_values_in_HSE06_unless_they_name_another_method": ["Some of these results are doubtful; see the notes after them."], "band_gap_eV": {"HSE06": 5.29, "DD-r²SCAN": 5.59, "HISS": 6.02, "r²SCAN": 4.36}, "level_above_valence_band_eV": {"HSE06": 5.02, "DD-r²SCAN": 5.16, "HISS": 5.53, "r²SCAN": 4.38}, "distance_between_the_minima_u½Å": {"HSE06": 5.89, "DD-r²SCAN": 5.85, "HISS": 5.76, "r²SCAN": 5.86}, "longest_move_of_an_atom_Å": {"HSE06": 0.41, "DD-r²SCAN": 0.41, "HISS": 0.4, "r²SCAN": 0.41}, "states": [{"charge": 0, "net_spin_μB": 0, "structure_in_HSE06": "One Hf lies 0.44 Å from a 4-fold site of C, with 12 C at 1.88 to 2.66 Å. Only an atom's twelve nearest neighbours are counted, and others may be as near as the last.", "relaxation_energy_eV": {"HSE06": 0.05, "DD-r²SCAN": 0.04, "HISS": 0.03, "r²SCAN": 0.03}, "phonon_energy_meV": {"HSE06": 19, "DD-r²SCAN": 19, "HISS": 19, "r²SCAN": 19}, "Huang_Rhys_factor": {"HSE06": 2.7, "DD-r²SCAN": 1.9, "HISS": 1.5, "r²SCAN": 1.3}}, {"charge": -1, "net_spin_μB": 1, "structure_in_HSE06": "One Hf lies on a 4-fold site of C, with 12 C at 1.92 to 2.60 Å. Only an atom's twelve nearest neighbours are counted, and others may be as near as the last.", "relaxation_is_a_rough_one_from_an_extended_curve_in": "r²SCAN", "relaxation_energy_eV": {"HSE06": 0.64, "DD-r²SCAN": 0.65, "HISS": 0.72, "r²SCAN": 0.41}, "phonon_energy_meV": {"HSE06": 18, "DD-r²SCAN": 18, "HISS": 19, "r²SCAN": 18}, "Huang_Rhys_factor": {"HSE06": 35.0, "DD-r²SCAN": 35.0, "HISS": 39.0, "r²SCAN": 23.0}}], "electron_capture": {"reaction": "Hf_C(0) + e⁻ → Hf_C(-1)", "centre": "neutral", "energy_released_eV": {"HSE06": 0.28, "DD-r²SCAN": 0.43, "HISS": 0.49, "r²SCAN": -0.02}, "barrier_rests_on_an_extended_curve_in": "DD-r²SCAN", "barrier_on_the_curves_eV": {"HSE06": 0.08, "DD-r²SCAN": 0.04, "HISS": 0.03}, "absorbed_light_that_frees_the_carrier_eV": {"HSE06": 0.33, "DD-r²SCAN": 0.46, "HISS": 0.52}, "direct_multiphonon_cross_section_at_300_K_cm²": {"HSE06": 2.7e-16, "DD-r²SCAN": 1.6e-15, "HISS": 1.8e-15}, "its_range_among_the_hybrids_in_decades": 0.8, "in_HSE06": {"coupling_eV_per_u½Å": 0.012, "coupling_taken_at": "Hf_C(-1)", "Sommerfeld_factor_at_300_K": 1.0, "coefficient_at_300_K_cm³_per_s": 4.5e-09, "cross_section_cm²": {"150 K": 3.1e-17, "450 K": 4.3e-16}, "its_activation_energy_near_300_K_eV": 0.05}}, "hole_capture": {"reaction": "Hf_C(-1) + h⁺ → Hf_C(0)", "centre": "attractive", "energy_released_eV": {"HSE06": 5.02, "DD-r²SCAN": 5.16, "HISS": 5.53, "r²SCAN": 4.38}, "barrier_on_the_curves_eV": {"HSE06": "over 2.5", "DD-r²SCAN": "over 2.5", "HISS": "over 2.5", "r²SCAN": "over 2.5"}, "emitted_light_eV": {"HSE06": 4.97, "DD-r²SCAN": 5.12, "HISS": 5.5, "r²SCAN": 4.36}, "doubts_on_the_cross_section": "In HSE06 the capture releases over three times its relaxation energy, where one vibration gives far too little, and other routes usually take over. The coupling is that of one of several orbitals of nearly the same energy, so the carrier's own may differ. An attractive centre often captures much faster through its hydrogen-like states.", "direct_multiphonon_cross_section_at_300_K_cm²": {"HSE06": "under 1e-24", "DD-r²SCAN": "under 1e-24", "HISS": "under 1e-24", "r²SCAN": "under 1e-24"}, "in_HSE06": {"coupling_eV_per_u½Å": 0.036, "coupling_taken_at": "Hf_C(0)", "Sommerfeld_factor_at_300_K": 16.0}}, "agreement_between_methods": {"the_level_lies": {"in the gap's upper half": "HSE06, DD-r²SCAN and HISS", "outside the gap": "r²SCAN"}, "the_lower_barrier_on_the_curves_is": {"the electron's": "HSE06, DD-r²SCAN, HISS and r²SCAN"}, "the_electron's_capture_is": {"not inverted": "HSE06, DD-r²SCAN, HISS and r²SCAN"}, "the_hole's_capture_is": {"inverted": "HSE06, DD-r²SCAN, HISS and r²SCAN"}, "range_of_λ_among_the_hybrids_as_percent_of_its_mean": 9}, "atoms_in_HSE06": {"orbital_that_takes_the_carrier": "By Löwdin's projections at x = 0.5 and one k-point, which can make like atoms differ, it has 66% on Hf1 (mostly d), and 4% on the half of the atoms that is furthest from the defect.", "bonds_and_near_distances_that_change_most_Å_from_0_to_-1": ["C8–Hf1 2.580 → 2.969", "C10–Hf1 2.580 → 2.954", "C9–Hf1 2.580 → 2.954", "C5–Hf1 2.255 → 2.600", "C7–Hf1 2.255 → 2.599", "C6–Hf1 2.255 → 2.578"], "columns": "atom | place at x = 0, in Å from the defect's middle | move to x = 1, in Å | moments at x = 0 and 1, in μB", "nearest_atoms": ["Hf1 | 0.00 0.00 0.00 | -0.24 0.24 -0.24 | 0.00 0.46", "C1 | 0.84 -0.84 -1.46 | 0.04 -0.03 0.12 | 0.00 0.03", "C2 | -1.46 -0.84 0.84 | 0.10 -0.03 0.03 | 0.00 0.03", "C3 | 0.84 1.46 0.84 | 0.04 -0.12 0.03 | 0.00 0.03", "C4 | -1.21 1.21 -1.21 | -0.15 0.14 -0.14 | 0.00 0.03", "C5 | 1.58 0.33 1.58 | 0.03 -0.06 0.02 | 0.00 0.02", "C6 | -0.33 -1.58 1.58 | 0.06 -0.01 0.01 | 0.00 0.01", "C7 | 1.58 -1.58 -0.33 | 0.03 -0.02 0.06 | 0.00 0.02", "C8 | 2.43 -0.61 0.61 | 0.02 -0.04 0.04 | 0.00 0.00", "C9 | 0.61 -2.43 0.61 | 0.03 -0.01 0.03 | 0.00 0.01", "C10 | 0.61 -0.61 2.43 | 0.04 -0.03 0.01 | 0.00 0.01"]}, "curves_in_HSE06": {"columns": "x | Q in u½Å | the cell's energy in eV above its own minimum, of Hf_C(0) | of Hf_C(-1). Brackets mark a point that the curve leaves out, as one charge's electrons are changing their state there or before it, and a dash one that wasn't obtained.", "points": ["-0.87 | -5.12 | 2.617 | –", "-0.69 | -4.05 | 1.481 | –", "-0.47 | -2.77 | 0.597 | (1.248)", "0.00 | 0.00 | 0.000 | 0.641", "0.25 | 1.47 | 0.057 | 0.419", "0.50 | 2.94 | 0.105 | 0.231", "0.75 | 4.41 | 0.075 | 0.072", "1.00 | 5.89 | 0.053 | 0.000", "1.37 | 8.05 | 0.336 | 0.233", "1.58 | 9.27 | 0.788 | 0.627", "1.82 | 10.74 | 1.697 | 1.429", "2.07 | 12.17 | 3.034 | 2.629"]}, "host_crystal": {"primitive_cell_Å": ["0.0000 1.7799 -1.7799", "-1.7799 -1.7799 0.0000", "0.0000 1.7799 1.7799"], "supercell_matrix": [[-3, 0, 3], [-3, 0, -3], [-3, -6, -3]], "nearest_image_Å": 10.7, "means_over_directions_in_r²SCAN": {"optical_permittivity": 5.78, "static_permittivity": 5.78}, "masses_of_one_band_and_valley_in_HSE06": {"electron": {"density_of_states": 0.48, "harmonic_mean": 0.37}, "hole": {"density_of_states": 0.61, "harmonic_mean": 0.33}}}, "notes_on_the_results": {"notes_with_values_in_HSE06_unless_they_name_another_method": ["In DD-r²SCAN the carrier changes its orbital on the defect between the minima. The curves keep to one orbital, so barriers beyond that change are less sure.", "In r²SCAN the level lies outside the gap, so one of the two charges would give up its carrier to a band."]}, "run_times": ["HSE06 relaxation and search for lower electronic states in our DFT code, 3 runs (216 atoms): 23 to 47 s each on one H200.", "HSE06 in our DFT code: both charges' relaxations, the points of both curves, and the searches for lower electronic states (216 atoms): 182 s on one H200.", "HSE06 relaxation of the perfect supercell, and band edges in the primitive cell, in our DFT code (216 atoms): 9 s on one H200.", "HSE06 electron–phonon couplings with the band edges in our DFT code (216 atoms): 114 s on one H200.", "DD-r²SCAN in our DFT code: both charges' relaxations, the points of both curves, and the searches for lower electronic states (216 atoms): 254 s on one H200.", "DD-r²SCAN relaxation of the perfect supercell, and band edges in the primitive cell, in our DFT code (216 atoms): 15 s on one H200.", "HISS in our DFT code: both charges' relaxations, the points of both curves, and the searches for lower electronic states (216 atoms): 215 s on one H200.", "HISS relaxation of the perfect supercell, and band edges in the primitive cell, in our DFT code (216 atoms): 27 s on one H200.", "r²SCAN in our DFT code: both charges' relaxations, the points of both curves, and the searches for lower electronic states (216 atoms): 657 s on 32 vCPUs (AMD EPYC).", "r²SCAN relaxation of the perfect supercell, and band edges in the primitive cell, in our DFT code (216 atoms): 27 s on 32 vCPUs (Intel Xeon)."]}